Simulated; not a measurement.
{"formula": "Ge3Si13", "space_group": "P1", "property": "spin–orbit splittings at the band edges", "method": {"name": "r²SCAN with spin–orbit coupling", "program": "dft", "known_error": "In our tests on 11 semiconductors with no atom heavier than tellurium, r²SCAN's split-off energies were typically 5% under the measured ones (in Carrier and Wei, arXiv:cond-mat/0403409), while its gaps are usually too narrow, and its spin splittings have had only one test against measurement (Sakano et al., arXiv:1205.3005)."}, "notes": ["The bands, and so the gap, were made self-consistent with spin–orbit coupling, with no atom moved.", "Coordinates of k are in the reciprocal axes of the conventional cell."], "values": {"r²SCAN_gap_without_the_coupling_eV": 0.75, "r²SCAN_gap_with_the_coupling_eV": 0.72, "valence_top_at": "Γ", "conduction_bottom_at": "near k = (0.42, −0.17, 0.17)", "valence_split_off_energy_eV": 0.096, "valence_spin_splitting_meV": 0, "valence_spin_splitting_coefficient_α_eV_Å": "under 0.05", "conduction_spin_splitting_meV": 0}, "structure": {"cell": {"a": 6.714, "b": 10.254, "c": 10.255, "alpha": 81.78, "beta": 70.9, "gamma": 83.74}, "sites": [["Ge", "1a", 0, 0, 0], ["Ge", "1a", 0.0008, 0.3736, 0.8759], ["Ge", "1a", 0.3724, 0.6059, 0.046], ["Ge", "1a", 0.5001, 0.8155, 0.062], ["Ge", "1a", 0.8728, 0.6736, 0.3581], ["Ge", "1a", 0.8739, 0.5506, 0.7305], ["Si", "1a", 0.0004, 0.2499, 0.2506], ["Si", "1a", -0.0003, 0.8787, 0.3754], ["Si", "1a", 0.0002, 0.755, 0.7478], ["Si", "1a", 0.0025, 0.498, 0.4966], ["Si", "1a", 0.3723, 0.8614, 0.2995], ["Si", "1a", 0.3725, 0.7369, 0.6708], ["Si", "1a", 0.3736, 0.1109, 0.5464], ["Si", "1a", 0.3746, 0.2329, 0.1717], ["Si", "1a", 0.3747, 0.4839, 0.4215], ["Si", "1a", 0.378, 0.9884, 0.9176], ["Si", "1a", 0.3794, 0.3597, 0.7941], ["Si", "1a", 0.4931, 0.6882, 0.4384], ["Si", "1a", 0.4962, 0.5636, 0.8082], ["Si", "1a", 0.499, 0.0631, 0.3134], ["Si", "1a", 0.5004, 0.1896, 0.9363], ["Si", "1a", 0.5008, 0.3127, 0.5613], ["Si", "1a", 0.5001, 0.4338, 0.1894], ["Si", "1a", 0.5002, 0.9393, 0.6854], ["Si", "1a", 0.8718, 0.1713, 0.857], ["Si", "1a", 0.8725, 0.0487, 0.2369], ["Si", "1a", 0.8722, 0.4203, 0.1126], ["Si", "1a", 0.8739, 0.9249, 0.6084], ["Si", "1a", 0.8748, 0.2968, 0.4835], ["Si", "1a", 0.8776, 0.7947, 0.982], ["Si", "1a", 0.9948, 0.6234, 0.1228], ["Si", "1a", 0.9994, 0.1264, 0.6239]], "relaxed_in": "r²SCAN", "starting_structure": "a calculated one from the Open Quantum Materials Database"}, "ground_state": {"method": "r²SCAN", "program": "dft", "energy_above_hull_meV_per_atom": 5, "magnetic_order": "none"}, "notes_on_the_results": {"notes": ["Without the coupling, the valence edge at Γ has three levels within 6.7 meV. With it, the second pair of levels there lies 4.6 meV lower than the first, and the third 98 meV lower. That fits one threefold level which the crystal field has split, with a split-off energy of 96 meV, though the levels' orbitals weren't examined.", "Without the coupling, the conduction edge isn't a threefold level that lies clear of the other bands, so it gets no split-off energy.", "Spins at the valence edge: the band's two branches lie within 1 meV of each other. Near Γ they have no splitting that is linear in k, or one with a coefficient under 0.05 eV Å. The fit gives about 0.020, which is too small to be resolved here.", "Spins at the conduction edge: the band's two branches lie within 1 meV of each other. The edge lies 0.191 Å⁻¹ from the zone-boundary point k = (0.5, 0, 0), where time reversal makes them meet, and 161 meV lower than the band there. That is more than the splitting, so the edge has been moved by something else, and no linear coefficient describes it.", "The remaining notes are on the crystal's structure and ground state.", "At its size, the gap in r²SCAN is typically 20 to 40% too narrow, by our tests, and can be under half the real one."]}, "run_times": {"this_property": ["r²SCAN+SOC single point with band energies (32 atoms, 32 k-points, with a search for the band edges over many further k-points): 3.2 min on 16 vCPUs (AMD EPYC)."]}}